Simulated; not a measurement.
{"formula": "NaErWMoO8", "space_group": "I-4", "property": "band gap", "method": {"name": "HSE06, without phonons or spin–orbit coupling, but for the values that name the coupling", "program": "our DFT code"}, "notes": ["Real 4f levels can lie within the gap, and absorb light below it.", "Coordinates of k are in the reciprocal axes of the conventional cell.", "The remaining notes are on the crystal's structure and ground state.", "Er is calculated as trivalent, with its 4f electrons held in the core, so their moment and levels are left out. Its PAW file is pslibrary's, regenerated with an added f projector that was set by agreement with VASP.", "The ground state's values with spin–orbit coupling are our DFT code's without it, plus the changes that VASP finds in r²SCAN, since our DFT code can't add it with our PAW files that hold 4f electrons in the core."], "values": {"band_gap_eV": 4.73, "gap_type": "indirect, but nearly direct", "valence_top_at": "Γ", "conduction_bottom_at": "zone-boundary point k = (0, 0, 1)", "least_direct_gap_eV": 4.75, "least_direct_gap_at": "Γ", "band_gap_with_spin_orbit_eV": 4.71, "least_direct_gap_with_spin_orbit_eV": 4.73}, "structure": {"cell": {"a": 5.162, "c": 11.149}, "sites": [["Na", "2a", 0, 0, 0], ["Er", "2c", 0, 0.5, 0.25], ["W", "2b", 0, 0, 0.5], ["Mo", "2d", 0, 0.5, 0.75], ["O", "8g", 0.1479, 0.2458, 0.4098], ["O", "8g", 0.166, 0.7438, 0.8322]], "relaxed_in": "r²SCAN", "starting_structure": "a calculated one from the Open Quantum Materials Database"}, "ground_state": {"method": "r²SCAN", "program": "our DFT code", "energy_above_hull_meV_per_atom": 0, "band_gap_eV": 3.66, "band_gap_with_spin_orbit_eV": 3.63, "magnetic_order_without_4f_moments": "none"}, "notes_on_the_results": {"notes": ["The gap with spin–orbit coupling is HSE06's, less the 0.02 eV that the coupling takes from the gap in VASP's r²SCAN on this structure. That is only an estimate. The least direct gap with it is estimated in the same way. The coupling can't be added in our DFT code, since our PAW files with 4f electrons in the core are only scalar-relativistic."], "on_the_method": {"known_error": "In our tests on 35 oxides of early transition metals to which it gave over 4 eV, HSE06's gap was always wider than the measured one, mostly an edge of absorption, by 1.0 eV on average."}}, "run_times": {"this_property": ["Our DFT code, HSE06 single point with band energies (12 atoms, 32 k-points, bands at 4 k-points): 40 s on 16 vCPUs (Intel Xeon)."]}}